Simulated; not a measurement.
{"formula": "Y4RuZn3", "space_group": "P4/mmm", "property": "Mössbauer parameters", "of": {"nucleus": "99Ru"}, "method": {"name": "r²SCAN", "program": "dft", "known_error": "In our tests its isomer shifts missed 11 measured ones by 0.06 mm/s on average, of a range of 1.9."}, "notes": ["The parameters are for atoms at rest. Velocities are for the γ ray of 89.4 keV. The coupling is eQVzz, for the excited level's tabulated quadrupole moment Q of +231 mb (Stone, IAEA, INDC(NDS)-0833, 2021).", "The isomer shift is against Ru metal, from the density at the nucleus by a straight line that is fitted to the measured shifts of 11 sites. Four of those are complex ions, which we calculated in salts of our own choice. We haven't compared this nucleus's calculated couplings with measured ones."], "values": {"sites": {"Ru": {"isomer_shift_mm_per_s": -0.11, "quadrupole_coupling_mm_per_s": 0.28, "Vzz_1e21_V_per_m2": 3.55, "asymmetry": 0, "Vzz_axis": "along c"}}}, "structure": {"cell": {"a": 3.511, "c": 14.205}, "sites": [["Y", "2g", 0, 0, 0.1142], ["Y", "2g", 0, 0, 0.3722], ["Ru", "1c", 0.5, 0.5, 0], ["Zn", "1d", 0.5, 0.5, 0.5], ["Zn", "2h", 0.5, 0.5, 0.2465]], "relaxed_in": "r²SCAN", "starting_structure": "a calculated one from the Alexandria database"}, "ground_state": {"method": "r²SCAN", "program": "dft", "energy_above_hull_meV_per_atom": 11, "magnetic_order": "none"}, "notes_on_the_results": {"notes": ["By Löwdin's projections, Ru's d orbitals hold 7.56 electrons, and dxy + dx²−y² − (dxz + dyz)/2 − dz² is −0.07, with z along the axis of Vzz. These counts move charge from anions to cations, so they compare only between sites with like neighbours, and to about 0.03 electron. A positive imbalance makes Vzz more positive, but uneven p orbitals, which aren't counted, often outweigh it."]}, "run_times": {"this_property": ["r²SCAN single point with electric field gradients (8 atoms, 2,312 k-points): 14 s on 16 vCPUs (AMD EPYC).", "r²SCAN single point with electric field gradients (8 atoms, 1,014 k-points): 40 s on 4 vCPUs (Intel Xeon).", "r²SCAN single point (8 atoms, 512 k-points): 37 s on 4 vCPUs (Intel Xeon).", "Together these used 8.9 vCPU-minutes."]}}